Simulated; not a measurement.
{"formula": "AgCd2GaSe2S2", "space_group": "Cm", "property": "spin–orbit splittings at the band edges", "method": {"name": "r²SCAN with spin–orbit coupling", "program": "dft", "known_error": "In our tests on 11 semiconductors with no atom heavier than tellurium, r²SCAN's split-off energies were typically 5% under the measured ones (in Carrier and Wei, arXiv:cond-mat/0403409), while its gaps are usually too narrow, and its spin splittings have had only one test against measurement (Sakano et al., arXiv:1205.3005)."}, "notes": ["The bands, and so the gap, were made self-consistent with spin–orbit coupling, with no atom moved.", "The remaining notes are on the crystal's structure and ground state.", "r²SCAN+rVV10 puts Cu's and Ag's filled d levels too high, so such a compound's gap is typically 0.6 to 1.1 eV too narrow, and can close."], "caution": "Some of these results are doubtful; see the notes after them.", "values": {"r²SCAN_gap_without_the_coupling_eV": 0.44, "r²SCAN_gap_with_the_coupling_eV": 0.42, "valence_top_at": "Γ", "conduction_bottom_at": "Γ", "valence_spin_splitting_meV": 0, "valence_spin_splitting_coefficient_α_eV_Å": 0.26, "conduction_spin_splitting_meV": 0, "conduction_spin_splitting_coefficient_α_eV_Å": 0.15}, "structure": {"cell": {"a": 14.988, "b": 4.046, "c": 7.223, "beta": 115.86}, "sites": [["Ag", "2a", 0, 0, 0], ["Cd", "2a", 0.2117, 0, 0.882], ["Cd", "2a", 0.7344, 0, 0.4397], ["Ga", "2a", 0.4801, 0, 0.4591], ["Se", "2a", 0.3009, 0, 0.2993], ["Se", "2a", 0.8032, 0, 0.8294], ["S", "2a", 0.024, 0, 0.6654], ["S", "2a", 0.5487, 0, 0.2384]], "relaxed_in": "r²SCAN+rVV10", "starting_structure": "a calculated one from the Alexandria database"}, "ground_state": {"method": "r²SCAN+rVV10", "program": "dft", "energy_above_hull_meV_per_atom": 84, "magnetic_order": "none"}, "notes_on_the_results": {"notes": ["r²SCAN's gap with the coupling, 0.42 eV, is well under HSE06's with spin–orbit coupling, 0.96, which can make the spin splittings many times too large.", "Without the coupling, neither edge is a threefold level that lies clear of the other bands, so no split-off energy is given.", "Spins at the valence edge: the band's two branches lie within 1 meV of each other. Near Γ they part by 2αk, with a linear coefficient α of 0.26 eV Å along [0 1 0] and next to nothing across it. The spins keep mostly to one axis, along [1 0 2]. Their component along it makes up 100% of their squared length, with each direction of k weighted by its splitting squared. By the same measure, Rashba's pattern makes up 52%.", "Spins at the conduction edge: the band's two branches lie within 1 meV of each other. Near Γ they part by 2αk, with a linear coefficient α of 0.15 eV Å roughly along [1 0 0] and next to nothing across it. The spins keep mostly to one axis, along [0 1 0]. Their component along it makes up 93% of their squared length, with each direction of k weighted by its splitting squared. By the same measure, Rashba's pattern makes up 36%.", "The remaining notes are on the crystal's structure and ground state.", "Learned potentials relaxed some other structures of this formula and put them higher, and DFT didn't calculate them, so one may still be lower."]}, "run_times": {"this_property": ["r²SCAN single point, 2 runs (8 atoms): 12 s (48 k-points) and 19 s (200 k-points) on 4 vCPUs (AMD EPYC).", "r²SCAN single point with band energies (8 atoms, 135 k-points, bands at 204 k-points): 16 s on 16 vCPUs (AMD EPYC).", "r²SCAN single point with band energies (8 atoms, 135 k-points, bands at 5 k-points): 14 s on 4 vCPUs (AMD EPYC).", "r²SCAN+SOC single point with band energies (8 atoms, 80 k-points, with a search for the band edges over many further k-points): 32 s on 16 vCPUs (AMD EPYC).", "Together these used 16 vCPU-minutes."]}}